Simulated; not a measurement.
{"formula": "K2SeI6", "space_group": "I4/m", "property": "refractive index and optical absorption", "method": {"name": "r²SCAN+rVV10 by independent particles, moved to HSE06's gap, without excitons, local fields, phonons or spin–orbit coupling", "program": "dft", "known_error": "In our tests on 54 crystals with direct gaps over 1.2 eV, it missed the refractive index measured below the gap by 3% on average, while Abbe numbers were about a quarter too high, and absorption near the edge was often only half the measured."}, "notes": ["If p, d or f levels of I form a band edge, spin–orbit coupling mixes them, which can brighten a weak or forbidden transition, though not one that parity forbids, and can shrink the spread between polarisations.", "The onsets share the error of HSE06's gap. In our tests on 150 semiconductors to which it gave 1 to 4 eV, HSE06 missed the measured gap by 0.3 eV on average, and was up to about 1 eV too narrow in ionic ones.", "Coordinates of k are in the reciprocal axes of the conventional cell.", "The remaining notes are on the crystal's structure and ground state.", "The gap of a halide in r²SCAN+rVV10 is typically 25 to 35% too narrow, by our tests.", "With spin–orbit coupling a gap in r²SCAN+rVV10 is usually too narrow, so it needn't be nearer the real one than the gap without."], "caution": "Some of these results are doubtful; see the notes after them.", "values": {"refractive_index_at_long_wavelengths": 2.82, "electronic_permittivity": 7.97, "refractive_index_at_589_nm": 4.19, "refractive_index_at_589_nm_by_polarisation": {"across c": 4.44, "along c": 3.67}, "birefringence_at_long_wavelengths": 0.201, "birefringence_at_589_nm": 0.774, "abbe_number": null, "onset_of_direct_absorption_at_1_per_μm_eV": 1.89, "onset_above_band_gap_eV": 0.13, "onset_of_direct_absorption_at_10_per_μm_eV": 2.08, "direct_absorption_at_589_nm_per_μm": 11, "efficiency_of_an_ideal_solar_cell_0.5_μm_thick_by_direct_absorption_percent": 23.0}, "structure": {"cell": {"a": 7.635, "c": 11.921}, "sites": [["K", "4d", 0, 0.5, 0.25], ["Se", "2a", 0, 0, 0], ["I", "4e", 0, 0, 0.2366], ["I", "8h", 0.1993, 0.3117, 0]], "relaxed_in": "r²SCAN+rVV10", "starting_structure": "a calculated one, made by putting other elements into a structure from the Materials Project or the Crystallography Open Database and relaxing it with the learned potential PET-OMat"}, "ground_state": {"method": "r²SCAN+rVV10", "program": "dft", "energy_above_hull_meV_per_atom": 25, "magnetic_order": "none"}, "notes_on_the_results": {"notes": ["Every transition is moved up by 0.44 eV, which makes the least direct gap 1.89 eV, as in HSE06. The band gap in HSE06 is 1.77 eV, and without phonons nothing is absorbed between the two.", "The transition across r²SCAN+rVV10's least direct gap, at the zone-boundary point k = (0.5, 0, 0.5), is weak: its Kane energy 2|p|²/m is 0.98 eV, as a mean over polarisations (1.4 across c and 0.05 along c). The first transition at that point whose mean Kane energy is 1 eV or more lies 0.69 eV higher.", "Some polarisation reaches 1 per μm at 1.89 eV, and at 2.12 eV all of them do, a spread of 0.23 eV. By axis, it is first reached at 1.89 eV across c and 2.12 eV along c.", "Up to 9 eV, the mean ε₂, smoothed by 0.1 eV, has peaks of 20 at 2.8 eV and 7.1 at 7.5 eV.", "Light of 589 nm lies above the direct gap, so the index there is the real part of a complex one, which we haven't tested and which can change fast with the wavelength. The mean index rises by 0.2655 from 656 to 486 nm, for an Abbe number of 12.1, which doesn't count, since the crystal absorbs at or near those wavelengths.", "Sunlight (AM1.5G) offers 20.6 mA/cm² above the band gap of 1.77 eV, of which a film 500 nm thick on a mirror, with no reflection at its front, absorbs 17.1 by direct transitions. With only the radiative loss of a perfect absorber with that gap, a film's efficiency would be 23.0%.", "Spin–orbit coupling, which is left out, narrows the least direct gap by 0.18 eV, and may move the onsets by as much."]}, "run_times": {"this_property": ["HSE06 single point with band energies (9 atoms, 4×4×4 k-mesh, bands at 2 k-points): 15 s on 16 vCPUs (AMD EPYC).", "r²SCAN+rVV10 single point with independent-particle optics (9 atoms, 4×4×4 k-mesh, 127 bands, k·p interpolation between the k-points): 45 s on 4 vCPUs (Intel Xeon).", "r²SCAN+rVV10 single point with independent-particle optics (9 atoms, 4×4×4 k-mesh, 1 k-point for the optics, 17 empty bands): 36 s on 4 vCPUs (Intel Xeon).", "Together these used 9.4 vCPU-minutes."]}}